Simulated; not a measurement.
{"formula": "Mg2CoH5", "space_group": "P4/nmm", "property": "spin–orbit splittings at the band edges", "method": {"name": "r²SCAN with spin–orbit coupling", "program": "dft", "known_error": "In our tests on 11 semiconductors with no atom heavier than tellurium, r²SCAN's split-off energies were typically 5% under the measured ones (in Carrier and Wei, arXiv:cond-mat/0403409), while its gaps are usually too narrow, and its spin splittings have had only one test against measurement (Sakano et al., arXiv:1205.3005)."}, "notes": ["The bands, and so the gap, were made self-consistent with spin–orbit coupling, with no atom moved.", "The crystal has an inversion, which with time reversal keeps every level twofold, so no band's spins are split."], "caution": "The crystal's structure or ground state is in some doubt; see the notes after the results.", "structure": {"origin_choice": 2, "cell": {"a": 4.415, "c": 6.542}, "sites": [["Mg", "2a", 0.75, 0.25, 0], ["Mg", "2b", 0.75, 0.25, 0.5], ["Co", "2c", 0.25, 0.25, 0.2422], ["H", "2c", 0.25, 0.25, 0.0062], ["H", "8j", 0.0092, 0.0092, 0.2704]], "relaxed_in": "r²SCAN", "starting_structure": "a calculated one from the Materials Project"}, "values": {"r²SCAN_gap_without_the_coupling_eV": 0.39, "r²SCAN_gap_with_the_coupling_eV": 0.39, "valence_top_at": "Γ", "conduction_bottom_at": "M", "valence_spin_splitting_meV": 0, "valence_spin_splitting_coefficient_α_eV_Å": 0, "conduction_spin_splitting_meV": 0, "conduction_spin_splitting_coefficient_α_eV_Å": 0}, "measured": ["Measured: band gap 2.0 eV (empty Mg p-states to valence band edge, X-ray absorption and emission)."], "ground_state": {"method": "r²SCAN", "program": "dft", "energy_above_hull_meV_per_atom": 0, "magnetic_order": "none"}, "notes_on_the_results": {"notes": ["Without the coupling, neither edge is a threefold level that lies clear of the other bands, so no split-off energy is given.", "The remaining notes are on the crystal's structure and ground state.", "In r²SCAN, a gap as narrow as this crystal's is often half the real one, or less."]}, "run_times": {"this_property": ["r²SCAN+SOC single point with band energies (16 atoms, 108 k-points, with a search for the band edges over many further k-points): 6 s on 16 vCPUs (AMD EPYC)."]}}